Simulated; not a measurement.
{"formula": "Ba2AlCrTe5", "space_group": "Cmc2_1", "property": "band gap and magnetic moments under pressure", "method": {"name": "r²SCAN+rVV10, from cells of slightly less and more volume with the shape and atoms relaxed, at 0 K", "program": "dft", "known_error": "In our tests of r²SCAN on nine mostly stiff crystals without moments, the gap's dE/d ln V was on average 1.0 eV from the measured one and its dE/dP 7 meV per GPa, though a soft crystal's error per GPa can be many times that, and those tests say nothing of a magnet's slopes."}, "notes": ["The slopes leave out spin–orbit coupling, which can change them.", "The remaining notes are on the crystal's structure and ground state.", "Without a U, the gap in r²SCAN+rVV10 of a compound with moments on an open d shell can be several times too narrow.", "With spin–orbit coupling a gap in r²SCAN+rVV10 is usually too narrow, so it needn't be nearer the real one than the gap without.", "r²SCAN+rVV10 can choose the wrong magnetic order, or give one to a crystal that really has none."], "caution": "Some of these results are doubtful; see the notes after them.", "values": {"gap_slope_with_pressure_meV_per_GPa": 19.7, "gap_slope_with_log_volume_eV": -0.64, "least_direct_gap_slope_with_log_volume_eV": -0.43, "log_moment_slope_with_log_volume": 0.35, "hydrostatic_bulk_modulus_GPa": 32.7}, "structure": {"cell": {"a": 4.355, "b": 20.108, "c": 13.718}, "sites": [["Ba", "4a", 0, 0.1204, 0], ["Ba", "4a", 0, 0.1308, 0.3752], ["Al", "4a", 0, 0.4325, 0.2508], ["Cr", "4a", 0, 0.2059, 0.6625], ["Te", "4a", 0, 0.0595, 0.6389], ["Te", "4a", 0, 0.2885, 0.0334], ["Te", "4a", 0, 0.3057, 0.3002], ["Te", "4a", 0, 0.3426, 0.6842], ["Te", "4a", 0, 0.4996, 0.4086]], "relaxed_in": "r²SCAN+rVV10", "starting_structure": "a calculated one from the Alexandria database"}, "ground_state": {"method": "r²SCAN+rVV10", "program": "dft", "energy_above_hull_meV_per_atom": 55, "band_gap_eV": 0.48, "band_gap_with_spin_orbit_eV": 0.3, "magnetic_order": "antiferromagnetic", "kind_of_order_is_decided_in_this_method": false}, "notes_on_the_results": {"notes": ["With 2% less and more volume (steps of 0.02 in ln V), and the shape and atoms relaxed, in the same magnetic order, the pressure changes by +0.69 and −0.62 GPa, which is a bulk modulus of 32.7 GPa. Each 1% of volume changes a by 0.21%, b by 0.49% and c by 0.30%.", "The r²SCAN+rVV10 gap changes by +12 meV when squeezed and by −14 meV when stretched, so dE/d ln V is −0.64 eV and dE/dP is 19.7 meV per GPa.", "The least direct gap changes by +9 meV when squeezed and by −8 meV when stretched, so its dE/d ln V is −0.43 eV and its dE/dP is 13.1 meV per GPa.", "The integral of the spin density's size, which is 0.48 μB per atom, changes by −0.71% when squeezed and by +0.68% when stretched, so d ln m/d ln V is 0.35.", "A slope of under 1 eV in the volume is within the method's error, so even its sign is unsure.", "The remaining notes are on the crystal's structure and ground state.", "The magnetic order is undecided, since the lowest states are too close to rank with confidence.", "The ground state's band edges weren't searched for again with spin–orbit coupling, so its gap with that may be too wide."]}, "run_times": {"this_property": ["r²SCAN+rVV10 relaxation in a fixed cell, 8 runs (36 atoms, 42 k-points, spin-polarised): from 2.1 min (3 steps) to 5.6 min (4 steps) on 16 vCPUs (Intel Xeon), summing to 27 min.", "r²SCAN+rVV10 single point with band energies, 3 runs (36 atoms, 42 k-points, bands at 26 k-points, spin-polarised): 2.5 to 3.1 min each on 16 vCPUs (Intel Xeon), summing to 8.5 min.", "Together these used 9.4 vCPU-hours."]}}